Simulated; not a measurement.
{"formula": "C13H7CdNO5", "space_group": "P-1", "property": "spin–orbit splittings at the band edges", "method": {"name": "r²SCAN with spin–orbit coupling", "program": "dft", "known_error": "In our tests on 11 semiconductors with no atom heavier than tellurium, r²SCAN's split-off energies were typically 5% under the measured ones (in Carrier and Wei, arXiv:cond-mat/0403409), while its gaps are usually too narrow, and its spin splittings have had only one test against measurement (Sakano et al., arXiv:1205.3005)."}, "notes": ["The bands, and so the gap, were made self-consistent with spin–orbit coupling, with no atom moved.", "The crystal has an inversion, which with time reversal keeps every level twofold, so no band's spins are split.", "Coordinates of k are in the reciprocal axes of the conventional cell.", "The remaining notes are on the crystal's structure and ground state.", "The gap in r²SCAN+rVV10 is typically 20 to 30% too narrow, by our tests."], "values": {"r²SCAN_gap_without_the_coupling_eV": 3.18, "r²SCAN_gap_with_the_coupling_eV": 3.18, "valence_top_at": "near k = (0.08, 0.17, 0)", "conduction_bottom_at": "zone-boundary point k = (0, 0.5, 0)", "valence_spin_splitting_meV": 0, "valence_spin_splitting_coefficient_α_eV_Å": 0, "conduction_spin_splitting_meV": 0, "conduction_spin_splitting_coefficient_α_eV_Å": 0}, "structure": {"cell": {"a": 7.448, "b": 8.368, "c": 8.94, "alpha": 83.48, "beta": 77.83, "gamma": 82.14}, "sites": [["N", "2i", 0.0247, 0.2159, 0.0774], ["H", "2i", 0.0669, 0.4349, 0.7364], ["H", "2i", 0.1073, 0.0203, 0.7188], ["H", "2i", 0.2102, 0.7826, 0.7469], ["H", "2i", 0.2465, 0.2426, 0.8932], ["H", "2i", 0.3915, 0.1938, 0.0765], ["H", "2i", 0.4095, 0.6007, 0.8966], ["H", "2i", 0.4381, 0.0068, 0.7678], ["Cd", "2i", 0.313, 0.4273, 0.4152], ["C", "2i", 0.0003, 0.6159, 0.1525], ["C", "2i", 0.0303, 0.7494, 0.4619], ["C", "2i", 0.0393, 0.9862, 0.2683], ["C", "2i", 0.1012, 0.2795, 0.9344], ["C", "2i", 0.1297, 0.1005, 0.1661], ["C", "2i", 0.1357, 0.8728, 0.3575], ["C", "2i", 0.1577, 0.7387, 0.8642], ["C", "2i", 0.1925, 0.5709, 0.0978], ["C", "2i", 0.2663, 0.6375, 0.9472], ["C", "2i", 0.3195, 0.1021, 0.1516], ["C", "2i", 0.3259, 0.8732, 0.3433], ["C", "2i", 0.4156, 0.9884, 0.2399], ["C", "2i", 0.4392, 0.7549, 0.4352], ["O", "2i", 0.1192, 0.6314, 0.5266], ["O", "2i", 0.1428, 0.2289, 0.5219], ["O", "2i", 0.2947, 0.4726, 0.173], ["O", "2i", 0.4501, 0.7842, 0.5668], ["O", "2i", 0.4709, 0.3683, 0.6297]], "relaxed_in": "r²SCAN+rVV10", "starting_structure": "a measured one from the Crystallography Open Database"}, "ground_state": {"method": "r²SCAN+rVV10", "program": "dft", "energy_above_hull_meV_per_atom": 214, "magnetic_order": "none"}, "notes_on_the_results": {"notes": ["Without the coupling, neither edge is a threefold level that lies clear of the other bands, so no split-off energy is given.", "The remaining notes are on the crystal's structure and ground state.", "Its volume ends 6% smaller than in the measured structure from which it began. The calculation leaves out thermal and zero-point expansion."]}, "run_times": {"this_property": ["r²SCAN single point, 2 runs (54 atoms): 10 s (3×3×3 k-mesh) and 21 s (80 k-points) on 16 vCPUs (AMD EPYC).", "r²SCAN single point with band energies, 2 runs (54 atoms, 3×3×3 k-mesh): 20 s (bands at 45 k-points) and 35 s (bands at 85 k-points) on 16 vCPUs (AMD EPYC).", "r²SCAN+SOC single point with band energies (54 atoms, 3×3×3 k-mesh, with a search for the band edges over many further k-points): 39 s on 16 vCPUs (AMD EPYC).", "Together these used 33 vCPU-minutes."]}}